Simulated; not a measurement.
{"formula": "Ca4As2O", "space_group": "I4/mmm", "property": "refractive index and optical absorption", "method": {"name": "r²SCAN by independent particles, moved to HSE06's gap, without excitons, local fields, phonons or spin–orbit coupling", "program": "dft", "known_error": "In our tests on 54 crystals with direct gaps over 1.2 eV, it missed the refractive index measured below the gap by 3% on average, while Abbe numbers were about a quarter too high, and absorption near the edge was often only half the measured."}, "notes": ["The onsets share the error of HSE06's gap. In our tests on 150 semiconductors to which it gave 1 to 4 eV, HSE06 missed the measured gap by 0.3 eV on average, and was up to about 1 eV too narrow in ionic ones.", "Coordinates of k are in the reciprocal axes of the conventional cell.", "The remaining notes are on the crystal's structure and ground state.", "The gap in r²SCAN is typically 20 to 30% too narrow, by our tests."], "caution": "Some of these results are doubtful; see the notes after them.", "structure": {"cell": {"a": 4.535, "c": 15.385}, "sites": [["Ca", "4c", 0, 0.5, 0], ["Ca", "4e", 0, 0, 0.1713], ["As", "4e", 0, 0, 0.363], ["O", "2a", 0, 0, 0]], "relaxed_in": "r²SCAN", "starting_structure": "a calculated one from the Materials Project"}, "values": {"refractive_index_at_long_wavelengths": 2.6, "electronic_permittivity": 6.74, "refractive_index_at_589_nm": 2.97, "refractive_index_at_589_nm_by_polarisation": {"across c": 3.05, "along c": 2.8}, "birefringence_at_long_wavelengths": 0.082, "birefringence_at_589_nm": 0.259, "abbe_number": null, "onset_of_direct_absorption_at_1_per_μm_eV": 2.21, "onset_above_band_gap_eV": 0.26, "onset_of_direct_absorption_at_10_per_μm_eV": 2.92, "direct_absorption_at_589_nm_per_μm": 0, "efficiency_of_an_ideal_solar_cell_0.5_μm_thick_by_direct_absorption_percent": 15.5}, "ground_state": {"method": "r²SCAN", "program": "dft", "energy_above_hull_meV_per_atom": 0, "magnetic_order": "none"}, "notes_on_the_results": {"notes": ["Every transition is moved up by 0.39 eV, which makes the least direct gap 2.21 eV, as in HSE06. The band gap in HSE06 is 1.94 eV, and without phonons nothing is absorbed between the two.", "The transition across r²SCAN's least direct gap, at the zone-boundary point k = (0, 0, 1), is allowed: its Kane energy 2|p|²/m is 4.3 eV, as a mean over polarisations (6.4 across c and 0.00 along c). That is summed over the 2 transitions within about 0.03 eV of the lowest.", "Some polarisation reaches 1 per μm at 2.21 eV, and at 2.71 eV all of them do, a spread of 0.51 eV. By axis, it is first reached at 2.21 eV across c and 2.71 eV along c.", "Up to 9 eV, the mean ε₂, smoothed, has peaks of 12 at 4.0 eV and 10 at 5.4 eV.", "The mean index rises by 0.2562 from 656 to 486 nm, for an Abbe number of 7.7, which doesn't count, since the crystal absorbs at or near those wavelengths.", "Sunlight (AM1.5G) offers 15.9 mA/cm² above the band gap of 1.94 eV, of which a film 500 nm thick on a mirror, with no reflection at its front, absorbs 10.4. With only the radiative loss of a perfect absorber with that gap, a film's efficiency would be 15.5%.", "Spin–orbit coupling, which is left out, narrows the band gap by 0.07 eV, and may move the onsets by as much."]}, "run_times": {"this_property": ["HSE06 single point with band energies (7 atoms, 75 k-points, bands at 1 k-point): 24 s on 16 vCPUs (AMD EPYC).", "r²SCAN single point with independent-particle optics, 2 runs (7 atoms, 100 k-points): 4 s (1 k-point for the optics, 33 empty bands) and 45 s (51 empty bands) on 4 vCPUs (AMD EPYC).", "Together these used 9.7 vCPU-minutes."]}}